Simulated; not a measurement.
{"material": "amorphous SiO₂/largely crystalline HfO₂ with an oxide layer of 75% Sm and 25% Rb", "family": "dipole layers between amorphous silica and largely crystalline hafnia", "design": {"dopant": "Rb", "codopant": "Sm", "share": 75}, "added_cations_1e14_per_cm2": {"Rb": 1.81, "Sm": 5.44}, "method": "Learned potentials made this structure. NEP89 quenched the two films, and PET-MAD relaxed them, and then, with every mass set to 25 u, melted the middle of the stack at 5000 K, held it at 3200 K for 4.5 ps, cooled it to 1400 K in 9 ps and then to 100 K, and relaxed it. r²SCAN in our DFT code at 500 eV (PAW, Γ point, dipole correction) then relaxed it for up to 12 steps, towards 0.12 eV/Å. Atoms tagged 0 stayed where the potentials put them, and those tagged 2 moved as one body. The undoped stacks' and crystalline oxides' values were calculated beforehand in our DFT code, with the same PAW files. A threshold shift is the vacuum step of a blank, which is the same stack with a layer of HfO₂, less this stack's. The learned potential is poor for open 4f shells, so it melted Y in place of Sm, and only the DFT relaxation tells the two apart. There Sm is trivalent, with its 4f electrons held in the core, so their levels are left out of the gap.", "check_against_measurements": "This method missed its check: for six elements, differences between mean shifts were 0.32 V off, where 0.25 was allowed and predicting no change gives 0.44. That supports a large change's direction, and not its size. The other quantities are unchecked. No measured shift was compared for Rb. No measured shift was compared for Sm.", "limits": "There is no silicon channel, gate metal or fixed charge, and the layer was put at the interface by hand. The potentials have no explicit long-range electrostatics. PET-MAD's energies favour large dipoles more than r²SCAN's do, so it probably exaggerates differences between layers. The slab's free faces can set its gap. The melt's height is fixed by an assumed volume for each oxide, which the added thickness mostly repeats.", "note": "This is one small glass. Its step scatters from glass to glass by 0.6 to 1.2 V, depending on the layer, so only the mean of many is a prediction. A state's shares are as our DFT code divides it among the atoms, and another division would give other shares.", "caution": "Some of these results are doubtful; see the notes after them.", "zero_of_the_shifts": "The blank only adds HfO₂ to HfO₂, which should shift nothing, yet its vacuum step lies 0.26 ± 0.05 V from that of the stack with no layer, for an unknown cause. So the zero of these shifts is unsure by about that much, and those from the blank were mostly more negative than the measured ones.", "threshold_shift_of_all_cells_V": {"mean": -0.799, "standard_error": 0.088, "cells": 126, "mean_from_the_stack_with_no_layer": -0.53}, "r2SCAN": {"vacuum_step_hafnia_less_silica_eV": 0.14, "slab_gap_eV": 4.377, "highest_filled_state_shares": {"O": 0.95, "Si": 0.0, "Hf": 0.05, "Sm": 0.0, "Rb": 0.0}, "lowest_empty_state_shares": {"O": 0.6, "Si": 0.1, "Hf": 0.17, "Sm": 0.1, "Rb": 0.03}, "threshold_shift_V": -0.594, "largest_force_left_eV_per_angstrom": 0.23, "dopants": {"Rb": {"effective_coordination_number": 7.61, "oxygen_bond_angstrom": 3.035, "share_of_its_oxygens_on_Si": 0.69, "share_of_its_oxygens_on_Hf": 0.38}, "Sm": {"effective_coordination_number": 5.32, "oxygen_bond_angstrom": 2.319, "share_of_its_oxygens_on_Si": 0.43, "share_of_its_oxygens_on_Hf": 0.65}}, "Si_O_Si_bridges": 43, "oxygens_on_one_Si": 10, "O_O_bonds": 0}, "structure_from_the_learned_potentials": {"cell_angstrom": [10.5, 10.5, 30.0], "elements": "O O Si Si Si O O O Si O O Si O O Si O Si O Si Si O O O O O Si O Si O O O O Si O Si Si O O Si O O O O Si O O O O O O Si O O Si O O O O O O Si O Si O Si Si O O O Si Si O O O O O O O Hf O O Hf O Hf O Hf Hf O Hf O Hf Hf O O Hf O O O Hf O O O O O O Hf O O Hf O O Hf O O Hf O Hf O Hf O Hf Hf Hf O Hf O Hf O O O Hf O O O O O O O O O Hf O O Hf Sm Rb O Sm Sm Sm Sm O O O O O O Sm Rb O O O", "tags": "111000111001100110111010000111100000001000100111101011110011111010111000221111211121221112211211222122211221112111112111122122111212121122111112111111111111111111", "positions_angstrom": [[3.887, 9.192, 10.507], [9.699, 0.852, 10.743], [0.826, 6.556, 11.141], [5.177, 0.056, 7.131], [10.236, 8.836, 7.517], [8.065, 0.122, 8.83], [7.762, 2.293, 11.535], [1.67, 0.006, 10.724], [5.478, 0.888, 13.156], [1.141, 4.42, 7.911], [4.697, 5.555, 5.951], [1.262, 3.521, 11.838], [2.694, 9.665, 12.946], [2.021, 5.082, 5.546], [1.091, 3.98, 6.344], [8.866, 8.255, 15.088], [2.51, 9.261, 11.425], [6.965, 6.523, 7.094], [9.117, 10.092, 9.93], [4.864, 4.714, 9.767], [0.982, 6.293, 9.56], [5.476, 10.496, 8.694], [8.078, 6.832, 9.515], [4.266, 1.364, 6.732], [8.49, 2.088, 7.101], [3.159, 6.142, 6.076], [2.283, 10.496, 5.761], [4.796, 0.028, 10.212], [1.346, 5.173, 11.864], [1.643, 2.681, 10.476], [5.269, 5.971, 10.709], [9.384, 10.019, 6.721], [2.674, 8.983, 6.274], [4.204, 9.258, 6.852], [2.622, 1.268, 6.744], [8.585, 3.684, 6.758], [8.774, 4.814, 7.938], [2.877, 6.382, 7.664], [2.258, 1.289, 9.904], [6.706, 0.15, 6.525], [2.934, 7.616, 5.392], [1.292, 8.655, 7.106], [9.508, 1.226, 13.39], [8.154, 0.487, 7.252], [1.854, 2.555, 6.166], [8.43, 9.059, 10.971], [3.24, 4.742, 9.617], [0.39, 9.993, 15.027], [5.505, 3.418, 10.523], [9.471, 7.399, 7.324], [6.482, 3.212, 11.796], [7.084, 4.106, 6.167], [7.138, 7.152, 12.075], [9.272, 1.862, 11.941], [5.616, 0.228, 11.647], [4.928, 5.911, 13.38], [10.009, 3.853, 5.911], [5.543, 4.683, 8.314], [1.736, 7.837, 11.423], [9.762, 6.811, 11.546], [8.338, 7.443, 10.998], [6.981, 4.661, 12.307], [10.492, 8.428, 15.276], [2.164, 1.002, 8.304], [5.989, 5.978, 12.178], [2.068, 5.464, 8.727], [10.155, 3.242, 11.951], [3.838, 1.338, 10.221], [6.602, 0.335, 14.186], [8.352, 6.4, 7.957], [6.032, 5.204, 6.841], [10.206, 9.215, 9.098], [9.424, 3.36, 22.963], [1.918, 10.22, 22.344], [10.176, 0.349, 18.786], [0.106, 8.345, 16.94], [5.266, 9.22, 19.949], [10.179, 1.815, 21.123], [3.361, 8.62, 22.793], [7.693, 0.795, 19.542], [2.289, 10.145, 19.292], [6.173, 7.413, 20.529], [10.003, 8.704, 24.608], [8.641, 9.523, 19.341], [1.949, 1.625, 24.269], [3.13, 1.584, 22.606], [0.935, 3.047, 16.977], [2.284, 5.088, 20.764], [8.43, 2.052, 18.15], [4.178, 3.402, 22.759], [8.736, 1.441, 22.758], [0.75, 0.113, 20.629], [10.443, 8.664, 20.254], [6.86, 4.776, 23.503], [6.006, 10.488, 21.63], [4.75, 1.526, 20.962], [9.815, 7.054, 22.722], [7.262, 7.767, 24.534], [5.986, 6.64, 23.582], [0.911, 7.253, 14.735], [9.929, 10.195, 22.468], [1.554, 3.576, 22.469], [2.03, 8.672, 24.423], [4.994, 6.783, 18.912], [9.682, 5.906, 17.515], [0.675, 6.946, 24.183], [1.772, 6.836, 22.484], [2.221, 1.815, 20.753], [5.87, 3.734, 21.468], [5.021, 3.785, 19.459], [1.941, 5.051, 24.492], [3.814, 2.167, 19.304], [6.763, 6.253, 16.6], [7.459, 3.849, 18.193], [8.365, 7.339, 16.99], [5.124, 5.754, 21.673], [8.769, 5.264, 22.724], [6.936, 2.058, 22.051], [0.951, 3.511, 20.447], [5.627, 2.532, 12.995], [1.13, 6.915, 20.567], [3.072, 5.196, 22.784], [0.561, 3.408, 24.163], [10.043, 3.421, 18.778], [8.431, 8.563, 23.129], [9.945, 1.443, 24.451], [3.574, 8.495, 18.975], [10.19, 5.31, 20.684], [7.975, 9.206, 17.526], [7.428, 10.357, 23.127], [5.359, 5.216, 17.551], [9.965, 5.234, 24.504], [2.976, 8.721, 17.042], [5.446, 8.412, 22.346], [7.674, 4.549, 20.905], [2.931, 8.134, 20.906], [3.991, 6.787, 23.844], [4.357, 0.044, 23.031], [2.02, 7.027, 18.838], [7.488, 6.886, 22.127], [8.72, 5.077, 19.177], [4.361, 1.021, 17.884], [7.588, 9.07, 21.003], [0.737, 10.293, 24.057], [1.903, 0.887, 13.955], [9.398, 5.24, 13.984], [9.795, 1.957, 16.52], [8.604, 0.351, 15.172], [5.277, 1.517, 16.077], [1.706, 6.625, 16.757], [1.378, 10.208, 17.299], [1.995, 1.576, 16.129], [3.858, 5.95, 16.399], [7.858, 7.022, 19.163], [4.164, 0.9, 14.153], [1.555, 4.511, 15.837], [7.317, 1.37, 16.651], [3.635, 4.557, 14.701], [4.88, 8.288, 14.884], [4.945, 3.642, 16.168], [2.11, 3.004, 13.119], [2.092, 3.168, 18.646]]}, "structure_after_r2SCAN": {"cell_angstrom": [10.5, 10.5, 30.0], "elements": "O O Si Si Si O O O Si O O Si O O Si O Si O Si Si O O O O O Si O Si O O O O Si O Si Si O O Si O O O O Si O O O O O O Si O O Si O O O O O O Si O Si O Si Si O O O Si Si O O O O O O O Hf O O Hf O Hf O Hf Hf O Hf O Hf Hf O O Hf O O O Hf O O O O O O Hf O O Hf O O Hf O O Hf O Hf O Hf O Hf Hf Hf O Hf O Hf O O O Hf O O O O O O O O O Hf O O Hf Sm Rb O Sm Sm Sm Sm O O O O O O Sm Rb O O O", "tags": "111000111001100110111010000111100000001000100111101011110011111010111000221111211121221112211211222122211221112111112111122122111212121122111112111111111111111111", "positions_angstrom": [[3.89, 9.184, 10.363], [9.812, 0.837, 10.664], [0.812, 6.595, 11.105], [5.177, 0.056, 7.131], [10.236, 8.836, 7.517], [8.065, 0.122, 8.83], [7.857, 2.398, 10.937], [1.773, 0.086, 10.912], [5.589, 0.908, 13.003], [1.141, 4.42, 7.911], [4.697, 5.555, 5.951], [1.25, 3.568, 11.695], [3.046, 9.501, 12.905], [2.021, 5.082, 5.546], [1.091, 3.98, 6.344], [8.897, 8.077, 14.704], [2.624, 9.212, 11.405], [6.965, 6.523, 7.094], [9.126, 10.093, 9.917], [4.839, 4.737, 9.748], [0.981, 6.335, 9.518], [5.476, 10.496, 8.694], [8.08, 6.857, 9.501], [4.266, 1.364, 6.732], [8.49, 2.088, 7.101], [3.159, 6.142, 6.076], [2.283, 10.496, 5.761], [4.803, 0.03, 10.166], [1.342, 5.2, 11.764], [1.627, 2.715, 10.338], [5.294, 6.023, 10.607], [9.384, 10.019, 6.721], [2.674, 8.983, 6.274], [4.204, 9.258, 6.852], [2.622, 1.268, 6.744], [8.585, 3.684, 6.758], [8.774, 4.814, 7.938], [2.877, 6.382, 7.664], [2.277, 1.305, 9.904], [6.706, 0.15, 6.525], [2.934, 7.616, 5.392], [1.292, 8.655, 7.106], [9.114, 1.359, 13.167], [8.154, 0.487, 7.252], [1.854, 2.555, 6.166], [8.435, 9.086, 10.971], [3.222, 4.747, 9.616], [0.381, 9.872, 14.518], [5.395, 3.437, 10.546], [9.471, 7.399, 7.324], [6.636, 3.221, 11.555], [7.084, 4.106, 6.167], [7.124, 7.181, 12.032], [9.216, 1.933, 11.703], [5.703, 0.224, 11.512], [5.042, 5.679, 13.226], [10.009, 3.853, 5.911], [5.543, 4.683, 8.314], [1.719, 7.886, 11.366], [9.76, 6.84, 11.519], [8.343, 7.469, 10.986], [7.161, 4.682, 11.998], [10.522, 8.306, 14.826], [2.164, 1.002, 8.304], [6.075, 5.925, 12.042], [2.068, 5.464, 8.727], [10.158, 3.264, 11.814], [3.858, 1.348, 10.194], [6.434, 0.07, 14.094], [8.352, 6.4, 7.957], [6.032, 5.204, 6.841], [10.206, 9.215, 9.098], [9.633, 3.359, 22.613], [2.127, 10.219, 21.994], [10.223, 0.309, 18.528], [0.174, 8.281, 16.492], [5.49, 9.209, 19.598], [10.376, 1.829, 20.776], [3.57, 8.62, 22.443], [7.789, 0.694, 19.318], [2.326, 10.035, 18.992], [6.322, 7.384, 20.21], [10.212, 8.703, 24.258], [8.761, 9.403, 19.019], [2.158, 1.624, 23.919], [3.339, 1.583, 22.256], [1.048, 2.95, 16.701], [2.49, 5.083, 20.386], [8.585, 1.95, 17.929], [4.387, 3.401, 22.409], [8.945, 1.44, 22.408], [0.877, 0.08, 20.324], [10.573, 8.613, 19.924], [7.069, 4.776, 23.153], [6.243, 10.497, 21.26], [4.967, 1.575, 20.647], [10.024, 7.053, 22.372], [7.471, 7.766, 24.184], [6.195, 6.64, 23.232], [0.961, 7.15, 14.29], [10.138, 10.194, 22.118], [1.763, 3.575, 22.119], [2.239, 8.671, 24.073], [5.157, 6.784, 18.576], [9.801, 5.84, 17.108], [0.884, 6.946, 23.833], [1.981, 6.835, 22.134], [2.424, 1.802, 20.397], [6.09, 3.73, 21.169], [5.225, 3.823, 19.154], [2.15, 5.05, 24.142], [3.993, 2.209, 19.027], [6.888, 6.126, 16.297], [7.669, 3.777, 17.92], [8.453, 7.262, 16.65], [5.32, 5.756, 21.337], [8.978, 5.263, 22.374], [7.153, 2.074, 21.729], [1.146, 3.516, 20.111], [6.15, 2.454, 12.88], [1.35, 6.921, 20.221], [3.282, 5.196, 22.434], [0.77, 3.408, 23.813], [10.223, 3.378, 18.452], [8.64, 8.562, 22.779], [10.154, 1.443, 24.101], [3.766, 8.58, 18.619], [10.401, 5.31, 20.305], [8.125, 9.186, 17.136], [7.638, 10.356, 22.777], [5.472, 5.132, 17.325], [10.174, 5.234, 24.154], [3.182, 8.758, 16.661], [5.655, 8.411, 21.996], [7.88, 4.558, 20.558], [3.175, 8.108, 20.555], [4.2, 6.786, 23.494], [4.566, 0.044, 22.681], [2.179, 7.111, 18.474], [7.692, 6.872, 21.781], [8.91, 5.042, 18.833], [4.402, 0.764, 17.858], [7.774, 9.01, 20.698], [0.946, 10.293, 23.707], [1.965, 0.826, 13.612], [9.352, 4.981, 14.006], [9.964, 1.756, 16.291], [8.581, 0.168, 14.98], [5.26, 1.23, 15.956], [1.825, 6.537, 16.378], [1.412, 10.148, 16.961], [2.183, 1.534, 15.809], [3.984, 5.764, 16.117], [8.061, 7.035, 18.806], [4.206, 1.279, 13.796], [1.581, 4.378, 15.516], [7.39, 1.342, 16.476], [3.751, 4.191, 14.468], [5.01, 8.065, 14.59], [4.995, 3.4, 16.176], [2.132, 3.028, 12.917], [2.27, 3.157, 18.296]]}, "notes_on_the_results": {"known_limit": "Where our DFT code holds a lanthanide's 4f shell in the core, it uses pslibrary's PAW files with an added f projector. That projector was set by agreement with VASP, so a repeat in VASP isn't wholly independent. "}, "run_times": ["melt and quench of 2 cells with the learned potential PET-MAD, 64 runs (162 atoms): 2,104 to 6,999 s each on 4 vCPUs (AMD EPYC, Intel Xeon).", "r²SCAN relaxation in our DFT code, 127 runs (162 atoms): 196 to 1,359 s each on 16 vCPUs (AMD EPYC, Intel Xeon).", "HSE06 single point in our DFT code, 4 runs (162 atoms): 490 to 1,117 s each on 16 vCPUs (AMD EPYC, Intel Xeon)."]}